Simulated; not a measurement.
{"formula": "Sc2HfRu3Si3", "space_group": "Amm2", "property": "plasma frequency and Fermi velocity", "method": {"name": "r²SCAN", "program": "The DFT code and BoltzTraP2 26.3.1", "known_error": "In our tests on 28 metals, its plasma frequencies missed the measured ones by 13% in the median and were mostly too high, most of all in the magnets Fe and FeSn, at 1.7 and 2.6 times the measured."}, "notes": ["BoltzTraP2 interpolated the bands from 253 irreducible k-points. The sums over the Fermi surface are at 300 K, without spin–orbit coupling. The plasma frequency is Drude's, unscreened. All electrons are taken to have one mean free path λ, which isn't calculated. Correlations that make electrons heavier are left out.", "These are the figures of the magnetic order that is given, and can change much with that order."], "caution": "The crystal's structure or ground state is in some doubt; see the notes after the results.", "values": {"plasma_frequency_eV": 3.27, "rms_fermi_velocity_1e5_m_per_s": 5.03, "resistivity_times_mean_free_path_1e-16_ohm_m2": 23.9, "lowest_plasma_frequency_eV": 1.49, "highest_plasma_frequency_eV": 5.23, "resistivity_times_mean_free_path_along_best_axis_1e-16_ohm_m2": 9.71, "resistivity_times_mean_free_path_along_worst_axis_1e-16_ohm_m2": 91.4, "spin_polarisation_of_current_percent": 17}, "structure": {"cell": {"a": 3.446, "b": 11.783, "c": 6.831}, "sites": [["Sc", "4d", 0, 0.2025, 0], ["Hf", "2a", 0, 0, 0.3895], ["Ru", "2b", 0.5, 0, 0.0462], ["Ru", "4e", 0.5, 0.1234, 0.6695], ["Si", "2a", 0, 0, 0.7966], ["Si", "4e", 0.5, 0.168, 0.296]], "relaxed_in": "r²SCAN", "starting_structure": "a calculated one from the Open Quantum Materials Database"}, "ground_state": {"method": "r²SCAN", "program": "dft", "energy_above_hull_meV_per_atom": 3, "magnetic_order": "ferrimagnetic", "kind_of_order_is_decided_in_this_method": false}, "notes_on_the_results": {"notes": ["The plasma frequency is 5.23 eV along a, 1.60 along c and 1.49 along b, with a root mean square of 3.27.", "The resistivity times λ is 9.71 × 10⁻¹⁶ Ω m² along a, 85.3 along c and 91.4 along b, with a harmonic mean of 23.9.", "The mean plasma frequency is 2.50 eV for the majority spin and 2.11 eV for the minority spin, which add in squares. In these sums the two spins have 0.13 and 0.12 states per eV and atom, with root-mean-square velocities of 5.28 and 4.73 × 10⁵ m/s. With one relaxation time, the current's spin polarisation is 17%, in favour of the majority spin.", "The remaining notes are on the crystal's structure and ground state.", "DFT often gives a metal weak moments that the real one lacks, so this one's may not be real."]}, "run_times": {"this_property": ["r²SCAN single point with band energies, 3 runs (9 atoms, 600 k-points, spin-polarised): from 30 s (bands at 100 k-points) to 45 s (bands at 320 k-points) on 16 vCPUs (AMD EPYC), summing to 1.9 min.", "BoltzTraP2, band interpolation and Boltzmann transport, 2 runs (9 atoms, 10 bands): 4 s (100 irreducible k-points) and 4 s (253 irreducible k-points) on 4 vCPUs (Intel Xeon).", "Together these used 31 vCPU-minutes."]}}